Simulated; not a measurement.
{"formula": "CuIn2SbO6", "space_group": "R3", "property": "Mössbauer parameters", "of": {"nucleus": "121Sb"}, "method": {"name": "r²SCAN", "program": "dft", "known_error": "In our tests its isomer shifts missed 16 measured ones by 0.5 mm/s on average, and its quadrupole couplings missed 83 measured ones of various elements, three of them Sb's, by 10% in the median."}, "notes": ["The parameters are for atoms at rest. Velocities are for the γ ray of 37.13 keV. The coupling is eQVzz, for the ground level's tabulated quadrupole moment Q of −543 mb (Stone, IAEA, INDC(NDS)-0833, 2021).", "The isomer shift is against InSb, from the density at the nucleus by a straight line that is fitted to the measured shifts of 16 sites. In our tests that line put InSb itself at +0.47 mm/s, and not at zero. How well it ranks similar crystals hasn't been tested.", "Spin–orbit coupling is left out, which can move the gradients at and beside In and Sb. In our tests it moved some heavy elements' by next to nothing, and Bi's in Bi₂Se₃ by over half.", "The remaining notes are on the crystal's structure and ground state.", "r²SCAN binds monovalent Cu in oxides too weakly against divalent Cu and the metal, by about 0.1 eV for each Cu atom in our test against measurement. So it makes Cu₂O unstable against CuO and Cu, though the real one is stable.", "r²SCAN puts Cu's and Ag's filled d levels too high, so such a compound's gap is typically 0.8 to 1.5 eV too narrow, and can close."], "structure": {"cell": {"a": 5.434, "c": 14.708}, "sites": [["Cu", "3a", 0, 0, 0], ["In", "3a", 0, 0, 0.2318], ["In", "3a", 0, 0, 0.7456], ["Sb", "3a", 0, 0, 0.4368], ["O", "9b", 0.0073, 0.3579, 0.168], ["O", "9b", 0.0104, 0.7209, 0.3459]], "relaxed_in": "r²SCAN", "starting_structure": "a calculated one from the Alexandria database"}, "values": {"sites": {"Sb": {"isomer_shift_mm_per_s": 6.95, "quadrupole_coupling_mm_per_s": -1.18, "Vzz_1e21_V_per_m2": 2.7, "asymmetry": 0, "Vzz_axis": "along c"}}}, "ground_state": {"method": "r²SCAN", "program": "dft", "energy_above_hull_meV_per_atom": 92, "magnetic_order": "none"}, "notes_on_the_results": {"notes": ["By Löwdin's projections, Sb's valence shell holds 1.01 s and 1.78 p electrons, of which the p orbital along the axis of Vzz holds 0.59 electrons, and the two across it 0.60 each on average. These counts move charge from anions to cations, so they compare only between sites with like neighbours, and to about 0.03 electron. In our tests an imbalance of under 0.2 electron followed the gradient poorly. In a few test crystals an s electron was worth about −19 mm/s of shift, and a p electron +1.", "The remaining notes are on the crystal's structure and ground state.", "Spin–orbit coupling takes the ground state's density of states at the Fermi level from 0.13 to 0.00 per eV per atom."]}, "run_times": {"this_property": ["r²SCAN single point with electric field gradients, 2 runs (10 atoms): 20 s (12×12×12 k-mesh) and 36 s (15×15×15 k-mesh) on 16 vCPUs (AMD EPYC).", "r²SCAN single point (10 atoms, 9×9×9 k-mesh): 13 s on 16 vCPUs (AMD EPYC).", "Together these used 18 vCPU-minutes."]}}